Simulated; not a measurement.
{"material": "amorphous SiO₂/largely crystalline HfO₂ with an oxide layer of 75% Ho and 25% Nb", "family": "dipole layers between amorphous silica and largely crystalline hafnia", "design": {"dopant": "Nb", "codopant": "Ho", "share": 75}, "added_cations_1e14_per_cm2": {"Ho": 5.44, "Nb": 1.81}, "method": "Learned potentials made this structure. NEP89 quenched the two films, and PET-MAD relaxed them, and then, with every mass set to 25 u, melted the middle of the stack at 5000 K, held it at 3200 K for 4.5 ps, cooled it to 1400 K in 9 ps and then to 100 K, and relaxed it. r²SCAN in our DFT code at 500 eV (PAW, Γ point, dipole correction) then relaxed it for up to 12 steps, towards 0.12 eV/Å. Atoms tagged 0 stayed where the potentials put them, and those tagged 2 moved as one body. The undoped stacks' and crystalline oxides' values were calculated beforehand in our DFT code, with the same PAW files. A threshold shift is the vacuum step of a blank, which is the same stack with a layer of HfO₂, less this stack's. The learned potential is poor for open 4f shells, so it melted Y in place of Ho, and only the DFT relaxation tells the two apart. There Ho is trivalent, with its 4f electrons held in the core, so their levels are left out of the gap.", "check_against_measurements": "This method missed its check: for six elements, differences between mean shifts were 0.32 V off, where 0.25 was allowed and predicting no change gives 0.44. That supports a large change's direction, and not its size. The other quantities are unchecked. No measured shift was compared for Ho. No measured shift was compared for Nb.", "limits": "There is no silicon channel, gate metal or fixed charge, and the layer was put at the interface by hand. The potentials have no explicit long-range electrostatics. PET-MAD's energies favour large dipoles more than r²SCAN's do, so it probably exaggerates differences between layers. The slab's free faces can set its gap. The melt's height is fixed by an assumed volume for each oxide, which the added thickness mostly repeats.", "note": "This is one small glass. Its step scatters from glass to glass by 0.6 to 1.2 V, depending on the layer, so only the mean of many is a prediction. A state's shares are as our DFT code divides it among the atoms, and another division would give other shares.", "caution": "Some of these results are doubtful; see the notes after them.", "zero_of_the_shifts": "The blank only adds HfO₂ to HfO₂, which should shift nothing, yet its vacuum step lies 0.26 ± 0.05 V from that of the stack with no layer, for an unknown cause. So the zero of these shifts is unsure by about that much, and those from the blank were mostly more negative than the measured ones.", "threshold_shift_of_all_cells_V": {"mean": -0.393, "standard_error": 0.077, "cells": 127, "mean_from_the_stack_with_no_layer": -0.137}, "r2SCAN": {"vacuum_step_hafnia_less_silica_eV": -0.95, "slab_gap_eV": 2.939, "highest_filled_state_shares": {"Si": 0.04, "O": 0.94, "Hf": 0.0, "Ho": 0.02, "Nb": 0.0}, "lowest_empty_state_shares": {"Si": 0.03, "O": 0.31, "Hf": 0.01, "Ho": 0.01, "Nb": 0.64}, "threshold_shift_V": -0.011, "largest_force_left_eV_per_angstrom": 0.11, "dopants": {"Ho": {"effective_coordination_number": 5.43, "oxygen_bond_angstrom": 2.249, "share_of_its_oxygens_on_Si": 0.36, "share_of_its_oxygens_on_Hf": 0.71}, "Nb": {"effective_coordination_number": 4.78, "oxygen_bond_angstrom": 1.95, "share_of_its_oxygens_on_Si": 0.33, "share_of_its_oxygens_on_Hf": 0.58}}, "Si_O_Si_bridges": 41, "oxygens_on_one_Si": 14, "O_O_bonds": 0}, "structure_from_the_learned_potentials": {"cell_angstrom": [10.5, 10.5, 29.0], "elements": "Si O Si O O Si Si O Si O O O O Si O Si O O O O Si O Si O O Si Si Si O O O O Si O O Si O O O Si O O O Si O Si O O O O O O O Si Si O O O O O O O Si Si Si O Si O O Si O O Hf Hf Hf Hf Hf O O O Hf Hf O Hf Hf O O O O O O Hf O O O O O O Hf Hf O Hf O O O O O O Hf O O O Hf O Hf O Hf Hf O O O O O Hf O Hf O O O O O Hf Hf O Hf Hf O O O O O O O O Ho O O O O Nb O O O O O Ho O Ho O O O Ho Ho Nb O Ho", "tags": "1111001010010000000001011110000101010010101000101011001100011111111100112221222221112211211212121111121211121212221211212212121212211221211121221111111111111111111111", "positions_angstrom": [[7.944, 5.188, 8.664], [6.572, 0.282, 12.561], [0.757, 1.741, 10.807], [9.264, 0.376, 19.515], [0.617, 8.298, 5.577], [5.634, 7.336, 8.257], [7.582, 4.77, 15.515], [6.863, 6.361, 8.707], [0.011, 9.728, 12.003], [8.092, 10.269, 7.653], [0.619, 5.64, 5.712], [4.983, 7.948, 9.57], [3.835, 1.949, 5.086], [0.667, 4.243, 6.542], [4.625, 6.351, 7.431], [8.202, 0.136, 6.058], [4.425, 3.103, 7.328], [7.179, 9.641, 5.246], [0.771, 4.534, 8.141], [8.822, 2.155, 8.287], [4.677, 1.736, 8.166], [5.741, 2.391, 11.36], [8.435, 2.931, 6.92], [2.668, 9.209, 9.479], [3.481, 4.61, 10.801], [2.398, 5.825, 11.282], [5.43, 9.605, 12.755], [1.352, 7.004, 6.172], [7.817, 1.752, 5.935], [5.42, 7.312, 5.085], [9.778, 3.491, 6.22], [0.227, 9.209, 10.401], [3.579, 0.453, 5.729], [8.185, 2.539, 11.957], [2.006, 3.444, 6.11], [3.753, 8.505, 10.447], [9.753, 10.49, 5.578], [1.272, 7.04, 7.806], [3.162, 7.243, 11.268], [5.799, 8.831, 5.651], [4.415, 9.594, 11.467], [2.869, 7.014, 5.624], [2.143, 2.033, 11.658], [7.788, 0.97, 8.701], [6.238, 1.427, 8.49], [0.658, 9.84, 6.074], [8.077, 4.338, 10.045], [2.009, 0.063, 5.52], [9.357, 6.047, 8.584], [0.725, 9.852, 7.683], [7.766, 0.653, 10.276], [1.375, 9.607, 12.873], [3.978, 0.544, 7.307], [3.627, 3.347, 5.932], [9.621, 5.146, 13.684], [1.226, 0.964, 9.488], [5.976, 8.555, 7.244], [4.214, 4.76, 5.333], [7.401, 4.099, 7.443], [2.059, 5.336, 12.767], [8.757, 1.182, 16.891], [3.909, 1.996, 9.592], [9.064, 3.635, 11.14], [0.483, 5.974, 8.778], [7.078, 1.435, 11.547], [1.132, 5.981, 10.258], [1.189, 9.859, 9.244], [9.754, 4.661, 12.151], [4.566, 9.791, 5.168], [4.319, 6.324, 5.828], [10.382, 3.022, 10.409], [0.25, 4.575, 14.733], [6.85, 4.424, 22.383], [9.438, 2.671, 23.482], [4.187, 9.673, 23.475], [0.353, 2.635, 19.575], [9.44, 9.671, 23.479], [8.291, 0.924, 23.907], [5.441, 6.172, 21.899], [2.719, 6.173, 22.094], [1.604, 4.424, 22.386], [5.186, 6.157, 19.774], [1.264, 4.437, 20.201], [2.163, 4.014, 14.276], [9.437, 6.17, 23.481], [5.481, 4.427, 23.858], [6.057, 0.923, 16.081], [9.756, 8.136, 19.0], [0.231, 7.926, 23.848], [4.052, 6.113, 17.925], [6.518, 4.405, 20.279], [1.604, 7.924, 22.378], [4.303, 9.731, 17.972], [8.289, 4.424, 23.91], [3.686, 8.03, 16.155], [0.23, 4.419, 23.856], [8.9, 2.817, 19.218], [1.408, 0.962, 20.246], [2.989, 7.949, 18.028], [2.742, 0.773, 18.099], [6.372, 2.647, 18.233], [6.853, 7.919, 22.38], [3.619, 2.71, 18.091], [2.717, 2.676, 22.098], [6.547, 1.01, 20.27], [4.457, 10.113, 13.979], [6.637, 7.875, 20.167], [0.192, 2.666, 21.9], [5.04, 2.642, 19.821], [7.971, 6.17, 22.088], [6.974, 9.842, 18.406], [5.438, 2.682, 21.898], [6.854, 0.924, 22.38], [2.716, 9.675, 22.086], [0.341, 9.653, 19.751], [5.48, 0.925, 23.847], [4.975, 9.824, 15.982], [5.4, 9.712, 19.771], [8.291, 7.917, 23.907], [9.479, 6.702, 13.738], [7.966, 2.676, 22.093], [3.04, 7.928, 23.905], [3.292, 0.796, 16.119], [4.187, 2.675, 23.484], [1.393, 7.944, 20.351], [1.601, 0.924, 22.38], [1.672, 9.496, 18.207], [3.04, 0.922, 23.906], [0.724, 3.918, 17.879], [0.189, 9.675, 21.894], [5.481, 7.924, 23.851], [7.725, 4.345, 18.638], [2.628, 4.6, 18.113], [3.04, 4.427, 23.915], [4.189, 6.174, 23.484], [0.279, 6.344, 19.714], [5.44, 9.67, 21.891], [3.98, 4.469, 19.825], [0.886, 1.527, 17.875], [8.979, 5.745, 19.162], [0.196, 6.169, 21.901], [4.051, 0.865, 19.808], [0.231, 0.919, 23.854], [7.963, 9.671, 22.098], [5.316, 6.514, 16.12], [3.076, 4.392, 16.012], [1.562, 6.439, 18.166], [8.273, 4.307, 14.152], [9.192, 9.247, 12.734], [3.913, 2.863, 11.304], [5.994, 4.404, 15.562], [3.728, 2.871, 13.343], [6.452, 8.464, 16.181], [1.296, 2.244, 14.692], [6.474, 5.99, 18.149], [8.059, 8.161, 14.136], [10.365, 0.865, 11.803], [4.873, 2.617, 16.185], [4.132, 7.94, 19.743], [7.61, 6.373, 15.715], [8.387, 4.026, 16.715], [10.293, 2.738, 16.273], [2.468, 0.673, 13.759], [7.866, 1.042, 18.446], [6.121, 8.234, 13.183], [7.807, 7.762, 18.204]]}, "structure_after_r2SCAN": {"cell_angstrom": [10.5, 10.5, 29.0], "elements": "Si O Si O O Si Si O Si O O O O Si O Si O O O O Si O Si O O Si Si Si O O O O Si O O Si O O O Si O O O Si O Si O O O O O O O Si Si O O O O O O O Si Si Si O Si O O Si O O Hf Hf Hf Hf Hf O O O Hf Hf O Hf Hf O O O O O O Hf O O O O O O Hf Hf O Hf O O O O O O Hf O O O Hf O Hf O Hf Hf O O O O O Hf O Hf O O O O O Hf Hf O Hf Hf O O O O O O O O Ho O O O O Nb O O O O O Ho O Ho O O O Ho Ho Nb O Ho", "tags": "1111001010010000000001011110000101010010101000101011001100011111111100112221222221112211211212121111121211121212221211212212121212211221211121221111111111111111111111", "positions_angstrom": [[7.922, 5.174, 8.66], [6.622, 0.248, 12.564], [0.828, 1.88, 10.706], [8.804, 0.89, 18.972], [0.617, 8.298, 5.577], [5.634, 7.336, 8.257], [7.233, 5.224, 15.104], [6.863, 6.361, 8.707], [0.083, 9.856, 11.996], [8.092, 10.269, 7.653], [0.619, 5.64, 5.712], [5.037, 8.012, 9.561], [3.835, 1.949, 5.086], [0.667, 4.243, 6.542], [4.625, 6.351, 7.431], [8.202, 0.136, 6.058], [4.425, 3.103, 7.328], [7.179, 9.641, 5.246], [0.771, 4.534, 8.141], [8.822, 2.155, 8.287], [4.677, 1.736, 8.166], [5.772, 2.417, 11.474], [8.435, 2.931, 6.92], [2.722, 9.308, 9.338], [3.559, 4.801, 10.771], [2.453, 6.008, 11.181], [5.246, 9.82, 12.688], [1.352, 7.004, 6.172], [7.817, 1.752, 5.935], [5.42, 7.312, 5.085], [9.778, 3.491, 6.22], [0.31, 9.333, 10.405], [3.579, 0.453, 5.729], [8.258, 2.532, 11.98], [2.006, 3.444, 6.11], [3.79, 8.655, 10.346], [9.753, 10.49, 5.578], [1.272, 7.04, 7.806], [3.164, 7.442, 11.185], [5.799, 8.831, 5.651], [4.396, 9.819, 11.306], [2.869, 7.014, 5.624], [2.187, 2.285, 11.538], [7.788, 0.97, 8.701], [6.238, 1.427, 8.49], [0.658, 9.84, 6.074], [7.976, 4.288, 10.023], [2.009, 0.063, 5.52], [9.344, 6.014, 8.612], [0.725, 9.852, 7.683], [7.776, 0.682, 10.284], [1.385, 9.668, 12.927], [3.978, 0.544, 7.307], [3.627, 3.347, 5.932], [9.385, 5.484, 13.39], [1.284, 1.06, 9.413], [5.976, 8.555, 7.244], [4.214, 4.76, 5.333], [7.401, 4.099, 7.443], [2.024, 5.662, 12.664], [8.418, 1.68, 16.414], [3.98, 2.099, 9.615], [9.035, 3.656, 11.086], [0.473, 5.978, 8.759], [7.114, 1.454, 11.574], [1.163, 6.051, 10.202], [1.235, 9.948, 9.211], [9.732, 4.783, 11.98], [4.566, 9.791, 5.168], [4.319, 6.324, 5.828], [10.344, 3.076, 10.32], [-0.016, 5.008, 14.508], [6.427, 5.033, 21.983], [9.014, 3.28, 23.082], [3.764, 10.282, 23.075], [-0.071, 3.218, 19.16], [9.016, 10.279, 23.079], [7.867, 1.533, 23.507], [5.018, 6.78, 21.499], [2.296, 6.782, 21.694], [1.18, 5.033, 21.986], [4.805, 6.728, 19.361], [0.86, 5.026, 19.798], [1.886, 4.327, 14.078], [9.013, 6.778, 23.081], [5.058, 5.035, 23.458], [5.826, 1.475, 16.141], [9.42, 8.685, 18.527], [-0.193, 8.535, 23.448], [3.693, 6.662, 17.5], [6.136, 5.011, 19.882], [1.18, 8.533, 21.978], [3.907, 10.289, 17.67], [7.866, 5.033, 23.51], [3.462, 8.634, 15.81], [-0.193, 5.028, 23.456], [8.487, 3.34, 18.739], [0.996, 1.554, 19.835], [2.626, 8.498, 17.648], [2.364, 1.332, 17.79], [5.948, 3.328, 17.833], [6.429, 8.528, 21.98], [3.241, 3.257, 17.764], [2.293, 3.285, 21.698], [6.136, 1.631, 19.843], [4.327, 10.608, 13.779], [6.237, 8.443, 19.79], [-0.231, 3.275, 21.5], [4.643, 3.222, 19.444], [7.548, 6.778, 21.688], [6.564, 10.377, 18.078], [5.014, 3.291, 21.499], [6.43, 1.532, 21.98], [2.293, 10.283, 21.687], [-0.107, 10.264, 19.313], [5.056, 1.534, 23.447], [4.766, 10.345, 15.807], [5.015, 10.299, 19.418], [7.867, 8.525, 23.507], [9.171, 7.028, 13.28], [7.543, 3.284, 21.693], [2.617, 8.536, 23.505], [3.063, 1.329, 15.799], [3.764, 3.284, 23.084], [0.978, 8.555, 19.955], [1.178, 1.532, 21.98], [1.304, 10.057, 17.813], [2.617, 1.531, 23.506], [0.358, 4.45, 17.486], [-0.234, 10.284, 21.494], [5.058, 8.533, 23.451], [7.352, 4.938, 18.249], [2.256, 5.163, 17.785], [2.616, 5.036, 23.515], [3.765, 6.783, 23.084], [-0.102, 6.953, 19.32], [5.016, 10.278, 21.492], [3.584, 5.066, 19.469], [0.508, 2.069, 17.488], [8.589, 6.331, 18.804], [-0.227, 6.778, 21.501], [3.642, 1.436, 19.48], [-0.193, 1.528, 23.454], [7.54, 10.28, 21.698], [5.042, 7.077, 15.682], [2.777, 4.824, 15.737], [1.211, 6.991, 17.793], [7.982, 4.694, 13.785], [9.166, 9.577, 12.625], [3.974, 3.041, 11.305], [5.638, 4.918, 15.142], [3.615, 3.182, 13.299], [6.251, 8.98, 15.907], [0.956, 2.587, 14.413], [6.116, 6.574, 17.718], [7.825, 8.522, 13.851], [10.598, 1.011, 11.827], [4.534, 3.165, 15.886], [3.735, 8.484, 19.364], [7.306, 6.825, 15.271], [8.012, 4.521, 16.337], [9.926, 3.21, 15.92], [2.21, 0.992, 13.658], [7.37, 1.631, 17.867], [5.735, 8.389, 13.204], [7.426, 8.349, 17.896]]}, "notes_on_the_results": {"known_limit": "Where our DFT code holds a lanthanide's 4f shell in the core, it uses pslibrary's PAW files with an added f projector. That projector was set by agreement with VASP, so a repeat in VASP isn't wholly independent. "}, "run_times": ["melt and quench of 2 cells with the learned potential PET-MAD, 64 runs (166 atoms): 2,017 to 4,886 s each on 4 vCPUs (AMD EPYC, Intel Xeon).", "r²SCAN relaxation in our DFT code, 128 runs (166 atoms): 128 to 1,450 s each on 16 vCPUs (AMD EPYC, Intel Xeon).", "HSE06 single point in our DFT code, 4 runs (166 atoms): 413 to 630 s each on 16 vCPUs (AMD EPYC)."]}